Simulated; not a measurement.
{"formula": "SrLaAuS3", "space_group": "Cmcm", "property": "band gap", "method": {"name": "HSE06, without phonons or spin–orbit coupling, but for the values that name the coupling", "program": "dft", "known_error": "In our tests on 150 semiconductors to which it gave 1 to 4 eV, HSE06 missed the measured gap by 0.3 eV on average, and was up to about 1 eV too narrow in ionic ones."}, "notes": ["The change that spin–orbit coupling makes to the gap is from HSE06 made self-consistent with it.", "In our tests on 16 gaps under 4 eV, HSE06 with the coupling was 0.2 eV narrower than measured on average, and it can be 1 eV narrower in an ionic crystal."], "values": {"band_gap_eV": 2.52, "gap_type": "direct", "valence_top_at": "Γ", "conduction_bottom_at": "Γ", "least_direct_gap_eV": 2.52, "band_gap_with_spin_orbit_eV": 2.46, "least_direct_gap_with_spin_orbit_eV": 2.46}, "structure": {"cell": {"a": 4.126, "b": 13.342, "c": 10.78}, "sites": [["Sr", "4c", 0, 0.2474, 0.25], ["La", "4a", 0, 0, 0], ["Au", "4c", 0, 0.5282, 0.25], ["S", "4c", 0, 0.9107, 0.25], ["S", "8f", 0, 0.3559, 0.569]], "relaxed_in": "r²SCAN", "starting_structure": "a calculated one from the Open Quantum Materials Database"}, "ground_state": {"method": "r²SCAN", "program": "dft", "energy_above_hull_meV_per_atom": 77, "band_gap_eV": 1.97, "band_gap_with_spin_orbit_eV": 1.9, "magnetic_order": "none"}, "run_times": {"this_property": ["HSE06 single point with band energies (12 atoms, 48 k-points, bands at 1 k-point): 32 s on 16 vCPUs (AMD EPYC).", "HSE06 single point (12 atoms, 12 k-points): 13 s on 16 vCPUs (AMD EPYC).", "HSE06+SOC single point (12 atoms, 12 k-points): 38 s on 16 vCPUs (AMD EPYC).", "Together these used 22 vCPU-minutes."]}}